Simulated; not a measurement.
{"material": "amorphous Hf₅₃Y₄₇ oxynitride with 10% N", "nominal_atomic_percent": {"Hf": 19.77, "N": 6.27, "O": 56.43, "Y": 17.53}, "how_its_cells_were_made": "The learned potential PET-MAD-S 1.6 cooled 6 melts of about 101 atoms (starting temperature 4400 to 4500 K) at 97 to 290 K/ps, with its pressure corrected to DFT's, to 45% of their starting temperature, and then to 300 K in a few ps. VASP, in r²SCAN+rVV10 without spin, then relaxed each glass's atoms and volume at 0 K. Springs kept the hot anions from pairing. So fast a quench leaves more disorder than a real glass has, and the composition may really crystallise or unmix.", "cell": "Number 2 of 6. One cell's values scatter about the glass's.", "atoms_in_the_cell": {"Hf": 20, "N": 7, "O": 55, "Y": 17}, "structure": {"method": "A learned potential's quench, last relaxed in r²SCAN+rVV10 by our DFT code.", "cubic_cell_side_angstrom": 11.097, "positions_angstrom": {"Hf": [[2.0, 10.9, 0.67], [5.58, 5.55, 3.4], [9.74, 5.03, 9.76], [7.45, 2.57, 10.13], [10.65, 10.67, 3.34], [8.51, 10.49, 8.67], [2.27, 6.0, 4.63], [8.28, 5.83, 1.62], [0.67, 3.9, 7.0], [0.17, 2.16, 9.34], [3.44, 2.51, 10.02], [7.92, 0.14, 5.1], [3.29, 0.36, 7.01], [5.18, 7.78, 8.31], [0.66, 9.76, 9.23], [8.84, 2.65, 6.93], [2.84, 9.48, 3.46], [8.38, 10.79, 1.08], [8.67, 8.25, 4.05], [10.75, 11.09, 6.52]], "N": [[10.94, 2.08, 7.24], [10.09, 9.41, 7.94], [8.71, 0.56, 6.96], [1.48, 10.65, 7.43], [9.71, 9.87, 5.01], [0.16, 5.32, 8.42], [1.26, 4.26, 5.13]], "O": [[0.41, 0.85, 4.66], [1.2, 6.25, 3.04], [2.6, 10.38, 9.93], [1.53, 3.28, 2.3], [3.41, 4.49, 10.67], [7.92, 2.27, 5.07], [7.09, 0.69, 9.62], [10.4, 0.43, 9.58], [0.58, 9.49, 0.16], [8.65, 0.65, 3.11], [0.92, 7.04, 5.81], [7.18, 9.47, 4.42], [3.48, 1.99, 5.84], [9.37, 4.14, 2.63], [4.87, 9.61, 3.26], [6.62, 4.54, 2.06], [9.59, 6.53, 0.11], [2.71, 0.4, 2.79], [9.16, 3.04, 9.02], [9.62, 6.82, 2.81], [8.26, 1.82, 0.78], [3.2, 9.34, 1.41], [10.91, 3.66, 10.75], [4.04, 0.97, 0.29], [2.0, 3.2, 8.59], [3.16, 10.24, 5.33], [4.32, 9.64, 7.61], [5.56, 3.07, 10.34], [6.94, 6.95, 0.61], [6.16, 6.19, 9.01], [4.2, 1.3, 8.58], [5.98, 0.31, 5.79], [8.68, 9.63, 10.62], [9.28, 9.35, 2.25], [8.98, 6.84, 5.49], [6.44, 10.43, 1.12], [11.08, 0.54, 1.59], [7.02, 9.14, 8.45], [0.88, 9.18, 3.07], [3.4, 7.75, 4.69], [3.68, 4.86, 3.71], [7.93, 4.52, 10.9], [1.16, 7.93, 8.61], [7.01, 3.41, 7.47], [1.64, 1.7, 10.76], [5.97, 7.41, 6.47], [3.47, 6.86, 7.88], [1.45, 6.43, 0.28], [6.98, 7.0, 3.2], [8.73, 6.31, 8.46], [6.29, 4.66, 5.02], [5.14, 8.49, 10.27], [9.72, 4.34, 6.21], [4.52, 6.26, 1.63], [5.62, 2.13, 3.43]], "Y": [[2.35, 8.46, 6.78], [5.29, 8.35, 1.39], [4.89, 0.52, 2.27], [10.37, 5.31, 4.31], [2.08, 2.27, 4.16], [5.32, 9.27, 5.42], [2.55, 5.1, 1.58], [5.66, 2.55, 5.7], [5.01, 10.68, 9.82], [10.79, 2.67, 1.5], [7.66, 2.7, 2.91], [10.38, 7.27, 7.29], [7.86, 7.7, 9.95], [0.13, 7.73, 1.4], [7.28, 5.67, 6.81], [2.05, 5.97, 9.38], [5.62, 5.2, 10.94]]}}, "density": {"method": "The volume that VASP's r²SCAN+rVV10 gave after the learned potential's quench.", "known_error": "It was 4% from the measured density (root mean square) in 45 oxide glasses and dense films.", "g_per_cm3": 7.36}, "thermal_conductivity": {"method": "Calculated by the harmonic theory of Allen and Feldman, in r²SCAN+rVV10 without spin, by our plane-wave PAW DFT code. That relaxed the cell's atoms again at its volume, to 0.003 eV/Å, and found its force constants by perturbation theory, at 500 eV and Γ. They were interpolated to 4×4×4 wavevectors, with the long-ranged forces of the Born charges. A mode's diffusivity sums its couplings to the others by the heat flux, and we gave that sum's delta function a Gaussian's standard deviation of 1 meV, which is four spacings of the lower half of the modes. The modes have Bose–Einstein statistics, and the structure is frozen at every temperature. Anharmonicity, the long free paths of sound waves, any electrons' heat and a film's interfaces are left out.", "known_error": "It usually reads low, and it failed its check on films. For about 55 bulk oxide glasses at room temperature, it gave a median 0.8 of the measured value, and 0.65 to 1.1 for eight in ten. About a quarter of those were measured as diffusivities, which we multiplied by our own heat capacities. For 19 oxide and nitride films the median was 0.8 too, but that range was 0.5 to 1.6, and it predicted the changes between one laboratory's films no better than assuming none. In–Zn and In–Ga–Zn oxides read 0.45 to 0.75, and no oxide of Hf or Zr could be checked. Other temperatures are nearly unchecked, and the cold values can be much lower still, as Si₃N₄'s was at 100 K.", "at_300_k_w_per_m_k": 0.795, "along_x_y_and_z_at_300_k_w_per_m_k": [0.786, 0.78, 0.818], "by_temperature_w_per_m_k": {"100 K": 0.415, "150 K": 0.564, "200 K": 0.67, "250 K": 0.744, "300 K": 0.795, "400 K": 0.857, "500 K": 0.891, "600 K": 0.91}}, "dielectric_response": {"method": "Perturbation theory in r²SCAN+rVV10 by our DFT code, on a shifted 2×2×2 mesh, with the ions' part from the harmonic modes at Γ. One soft mode can dominate that part in a cell.", "known_error": "These weren't themselves checked against measurements. In 356 oxide cells both constants were a median 2% above those of a method in VASP, whose static constant erred by about 25% against measured oxides. That one was 1.6 to 1.8 times too high for five of nine films with much La or Zr, and only 0.4 to 0.6 of the four highest measured constants, those of Nb₂O₅, SrTa₂O₆, LaLuO₃ and a bismuth borate.", "electronic_dielectric_constant": 4.33, "static_dielectric_constant": 18.2, "mean_born_charges_e": {"Hf": 4.7, "N": -3.08, "O": -2.49, "Y": 3.81}}, "notes_on_the_results": {"remarks": ["1 of the 6 melts showed Bragg peaks at first, and ended amorphous only when cooled again, faster."]}, "run_times": ["r²SCAN+rVV10 relaxation, perturbation theory with a field and Allen–Feldman sums in our DFT code (99 atoms): 797 s on 16 vCPUs (AMD EPYC)."]}